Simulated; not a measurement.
{"molecule": "TaF5", "what": "How tantalum pentafluoride ionises, takes up an electron and breaks into ions, in the gas", "formula": "F5Ta", "about": "Each species is calculated as one molecule in vacuum, in its lowest form found. Molecules are chosen to fill series, and some have never been made.", "series": ["The ions of MF5, in the gas", "The ions of TaF4X, in the gas", "The ions of TaX5, in the gas", "The ions of TaH₅₋ₙFₙ, in the gas", "The ions of TaFₙ, in the gas", "The ions of TaF₅₋ₙClₙ, in the gas", "The ions of TaF₅₋ₙ(NH2)ₙ, in the gas", "Ions by the loss of F from MF5, in the gas", "Ions by the loss of F from TaF4X, in the gas", "Ions by the loss of X from TaF4X, in the gas", "Ions by the loss of X from TaX5, in the gas", "Ions by the loss of F from TaH₅₋ₙFₙ, in the gas", "Ions by the loss of F from TaFₙ, in the gas", "Ions by the loss of F from TaF₅₋ₙClₙ, in the gas"], "method": {"program": "PySCF 2.15.1, with density fitting. Our own code converges most of its orbitals, by direct minimisation, moves the atoms, and does some of its sums in a faster order.", "structures": "Relaxed in ωB97X-D3(BJ) and def2-TZVP (def2-SVP on C and H past 12 atoms), with core potentials beyond Kr, and with diffuse s and p functions for an anion. Differences of its forces gave the harmonic vibrations. Hirshfeld's charges and spins rest on spherical, spin-restricted Hartree–Fock atoms in their ground configurations, with fractional fillings.", "search": "A neutral's shapes, conformers and spins were searched with the learned potential OrbMol-v2, and then with DFT. Each ion was relaxed in its likely spins, first in def2-SVP, from the neutral's structure, from forms that the potential proposed and, with up to 8 atoms, from stretched and bent ones. It's the lowest form that any start reached, even if its bonds changed. Other isomers weren't searched for, and may lie lower.", "energies": "Differences of single points on those structures, with all electrons and scalar relativity (X2C), in x2c-TZVPPall with diffuse s, p and d functions (on H, x2c-TZVPall with a diffuse s). Each electronic state is the lowest found in ωB97X-D3(BJ), and the other methods start from it. Open shells are unrestricted, and so is a singlet where that was found to lower it. The main method is ωB97M-V, whose VV10 term is added after convergence, and B2GP-PLYP is a double hybrid. Each species has the spin that is lowest in ωB97M-V, unless all three other functionals put another lower. PBE0, and r²SCAN more so, tend to spread a hole or an extra electron too widely, which makes such ions too stable. An anion counts only if it holds its electron, in ωB97M-V and at its own structure, since the energy of one that doesn't depends on the basis.", "CCSD(T)": "On BHandHLYP's determinant of the same state, in x2c-QZVPPall with diffuse s to f functions (on H, x2c-TZVPPall with diffuse s and p). The empty orbitals are cut to the natural ones with fillings over about 10⁻⁴, and MP2 adds the rest. The valence is correlated, with the outer core of groups 1 to 12 and the filled d shell of groups 13 and 14. It isn't extrapolated to a complete basis.", "shared_terms": "Every method's value includes the same spin–orbit shift, from two-component X2C with Boettger's screening, in a split-valence basis, with 30% exact and 70% non-collinear Slater exchange, whose spin part is scaled where a transition metal's spin would otherwise change. In tests that scaling itself lowered a state by up to 0.14 eV (2% of an ionisation energy), and which states had it isn't recorded. The shift can also miss much of a degenerate level's lowering, which matters most in small radicals of heavy metals. Adiabatic values and thresholds are for 0 K, with the same unscaled zero-point energies. Vertical ones have none. An affinity is positive where the anion lies below the neutral.", "neutrals_whose_search_was_refined_in_PBE0-D3(BJ)_in_dft": ["TaF5", "TaF4"]}, "checks_against_measurements": ["On 24 measured vertical ionisation energies of transition metals' compounds (d⁰ and d¹⁰ halides and oxides, metallocenes and two carbonyls), ωB97M-V is off by a mean of 0.22 eV (2.3%), which passes the limit of 5% that was set beforehand, as do its trends. It had no case like this one, so this counts as unchecked.", "On 23 measured adiabatic ionisation energies of transition metals' compounds (small oxides, carbonyls, Cp compounds and three monofluorides), ωB97M-V is off by a mean of 0.22 eV (2.9%), which passes the limit of 5% that was set beforehand, as do its trends. It had no case like this one, so this counts as unchecked.", "On 36 measured adiabatic electron affinities of transition metals' compounds (mostly oxides and carbonyls, with only two halides), ωB97M-V is off by a mean of 0.20 eV (9.8%), which passes the limit of 12% that was set beforehand, as do its trends. It had no case like this one, so this counts as unchecked.", "On 14 measured vertical detachment energies (two thirds of them of metal halides' closed-shell anions), ωB97M-V is off by a mean of 0.13 eV (2.7%), but that is too few to judge. It gave no value for 1 more. Its mean signed error is -2.0%, and its largest is 0.22 eV. Its differences between related molecules are 17% off, and 5 of the 5 that are clearly not zero have the right sign. The other methods' mean errors are PBE0-D3(BJ) 11.1% on 14, r²SCAN-D4 15.0% on 14, B2GP-PLYP-D3(BJ) 5.4% on 14, CCSD(T) 1.2% on 14.", "On 16 measured thresholds of dissociative ionisation (of halomethanes, three hydrides and three carbonyls), ωB97M-V is off by a mean of 0.25 eV (2.1%), which passes the limit of 3% that was set beforehand, as do its trends. It had no case like this one, so this counts as unchecked.", "Vertical affinities and the other thresholds have no check of their own."], "check_of_the_search": "120 of these molecules, of up to 25 atoms, were drawn at random and calculated again from other starts, with twice the search. Of 63 main-group ones, 59 kept their ionisation energies and adiabatic affinity within 0.05 eV (about 0.5% of an ionisation energy), and in 1 a value changed by over 0.2 eV or only one search found the ion. Of 57 with a transition metal, 54 kept their ionisation energies and adiabatic affinity within 0.05 eV (about 0.5% of an ionisation energy), and in none a value changed by over 0.2 eV or only one search found the ion.", "check_in_a_second_code": "Psi4 1.11 repeated ωB97M-V's single points for 56 small molecules drawn at random, from its own first guess and with no search for the electronic state. Of 99 adiabatic ionisation energies and affinities, 88 agree within 0.02 eV (about 0.2% of an ionisation energy, or 1% of an affinity), and 9 differ by over 0.1 eV. In 8 of those Psi4's total energies are the higher, as they would be if it stopped in a higher state. The median difference is 0.3 meV. ", "ionisation": {"vertical_ionisation_energy": {"eV": {"ωB97M-V": 15.13, "PBE0-D3(BJ)": 14.59, "r²SCAN-D4": 13.97, "B2GP-PLYP-D3(BJ)": 15.41, "CCSD(T)": 15.39}, "agreement": "They agree on its sign, and span 1.44 eV (10% of ωB97M-V's).", "of_which_eV": {"spin–orbit": 0.0}}, "adiabatic_ionisation_energy": {"eV": {"ωB97M-V": 13.36, "PBE0-D3(BJ)": 13.26, "r²SCAN-D4": 13.32, "B2GP-PLYP-D3(BJ)": 13.38, "CCSD(T)": 13.42}, "agreement": "They agree on its sign, and span 0.16 eV (1% of ωB97M-V's).", "of_which_eV": {"zero-point": -0.03, "spin–orbit": -0.03}}, "the_ion's_relaxation_from_the_neutral's_structure_in_ωB97M-V_eV": -1.71, "the_orbital_that_is_emptied_in_ωB97M-V": {"percent_on": {"F 2p": 99}, "rms_radius_Å": 1.8, "without_that_electron_it_is_a": "doublet"}}, "attachment": {"vertical_electron_affinity": {"eV": {"ωB97M-V": 0.4, "PBE0-D3(BJ)": 0.4, "r²SCAN-D4": 0.33, "B2GP-PLYP-D3(BJ)": 0.27, "CCSD(T)": 0.3}, "agreement": "They agree on its sign, and span 0.13 eV (32% of ωB97M-V's).", "of_which_eV": {"spin–orbit": 0.15}}, "adiabatic_electron_affinity": {"eV": {"ωB97M-V": 1.2, "PBE0-D3(BJ)": 1.1, "r²SCAN-D4": 1.03, "B2GP-PLYP-D3(BJ)": 1.1, "CCSD(T)": 1.16}, "agreement": "They agree on its sign, and span 0.17 eV (14% of ωB97M-V's).", "of_which_eV": {"zero-point": 0.05, "spin–orbit": -0.02}}, "anion's_vertical_detachment_energy": {"eV": {"ωB97M-V": 2.57, "PBE0-D3(BJ)": 2.53, "r²SCAN-D4": 2.39, "B2GP-PLYP-D3(BJ)": 2.46, "CCSD(T)": 2.5}, "agreement": "They agree on its sign, and span 0.18 eV (7% of ωB97M-V's).", "of_which_eV": {"spin–orbit": 0.03}}, "the_ion's_relaxation_from_the_neutral's_structure_in_ωB97M-V_eV": -0.91, "the_extra_electron's_orbital_in_the_relaxed_anion_in_ωB97M-V": {"percent_on": {"Ta 5d": 61, "Ta 6s": 18, "F 2p": 15, "beyond the free atoms' filled and partly filled shells": 6}, "rms_radius_Å": 1.5, "without_that_electron_it_is_a": "singlet"}}, "breaking": {"a_threshold_is": "The least energy that an electron has to bring, for two parts at rest in their lowest forms. An ion can appear later than that, since no barrier or rate of breaking is calculated, and attachment happens only at the molecule's resonances, which aren't calculated either. A negative threshold means that the step gives out energy. To break a bond into neutrals or an ion pair, an electron usually has to excite the molecule first, which can take several eV more than the energy given. Only the breaks that are listed were calculated, and another, such as one within a ligand or the loss of H2 or HX, may need less.", "breaks": [{"parts": [{"species": "TaF4", "name": "tantalum tetrafluoride", "spins": {"TaF4": "doublet"}, "notes": ["Its ions weren't calculated here."]}, {"species": "F", "name": "fluorine atom", "spins": {"F": "doublet", "F⁺": "triplet", "F⁻": "singlet"}, "in_ωB97M-V_eV": {"adiabatic ionisation energy": 17.43, "adiabatic electron affinity": 3.34}}], "thresholds": [{"bond dissociation energy at 0 K": "TaF5 → TaF4 + F", "eV": {"ωB97M-V": 5.97, "PBE0-D3(BJ)": 5.88, "r²SCAN-D4": 6.09, "B2GP-PLYP-D3(BJ)": 6.02, "CCSD(T)": 6.01}, "agreement": "They agree on its sign, and span 0.21 eV (4% of ωB97M-V's).", "of_which_eV": {"zero-point": -0.08, "spin–orbit": 0.0}}, {"dissociative ionisation": "e⁻ + TaF5 → TaF4 + F⁺ + 2 e⁻", "eV": {"ωB97M-V": 23.4, "PBE0-D3(BJ)": 23.31, "r²SCAN-D4": 23.62, "B2GP-PLYP-D3(BJ)": 23.39, "CCSD(T)": 23.34}, "agreement": "They agree on its sign, and span 0.31 eV (1% of ωB97M-V's).", "of_which_eV": {"zero-point": -0.08, "spin–orbit": 0.0}, "dissociation_energy_of_TaF5⁺_into_these_in_ωB97M-V_eV": 10.04}, {"dissociative attachment": "e⁻ + TaF5 → TaF4 + F⁻", "eV": {"ωB97M-V": 2.63, "PBE0-D3(BJ)": 2.66, "r²SCAN-D4": 2.81, "B2GP-PLYP-D3(BJ)": 2.67, "CCSD(T)": 2.67}, "agreement": "They agree on its sign, and span 0.18 eV (7% of ωB97M-V's).", "of_which_eV": {"zero-point": -0.08, "spin–orbit": 0.0}, "dissociation_energy_of_TaF5⁻_into_these_in_ωB97M-V_eV": 3.83}]}], "notes": ["Some or all of the channels that give an ion of TaF4 are missing here, and they may need much less than those given."]}, "structures": [{"species": "TaF5", "spin": "singlet", "in_ωB97X-D3(BJ)": {"parts": [{"part": "Ta", "count": 1, "Hirshfeld_charge_e": 1.04}, {"part": "F", "count": 2, "distances_Å": {"Ta–F": 1.879}, "Hirshfeld_charge_e": -0.23}, {"part": "F", "count": 3, "distances_Å": {"Ta–F": 1.85}, "Hirshfeld_charge_e": -0.19}], "angles_degrees": {"F–Ta–F": [90, 120, 180]}, "zero_point_energy_eV": 0.305, "harmonic_wavenumbers_cm⁻¹": "106 113 210 211 244 282 283 648 668 708 708 744", "atoms_Å": "Ta 0.000 0.000 0.000; F 1.103 0.157 1.513; F -1.102 -0.156 -1.514; F -0.532 1.760 0.203; F -0.950 -1.349 0.835; F 1.479 -0.412 -1.033"}}, {"species": "TaF5⁺", "spin": "doublet", "⟨S²⟩_in_ωB97M-V": 0.75, "starts_relaxed": {"by the learned potential": 18, "by DFT": 9}, "in_ωB97X-D3(BJ)": {"parts": [{"part": "Ta", "count": 1, "Hirshfeld_charge_e": 1.26, "Hirshfeld_spin": 0.01}, {"part": "F", "count": 4, "distances_Å": {"Ta–F": 1.809}, "Hirshfeld_charge_e": -0.11, "Hirshfeld_spin": 0.0}, {"part": "F", "count": 1, "distances_Å": {"Ta–F": 2.568}, "Hirshfeld_charge_e": 0.18, "Hirshfeld_spin": 0.98}], "angles_degrees": {"F–Ta–F": [71, 77, 105, 112, 114, 176]}, "zero_point_energy_eV": 0.277, "harmonic_wavenumbers_cm⁻¹": "67 96 132 185 191 213 215 217 777 782 784 805", "atoms_Å": "Ta 0.000 0.000 0.000; F 0.963 1.050 1.114; F -0.109 2.311 -1.115; F 0.134 -1.662 0.682; F -1.766 0.389 0.037; F 0.685 -0.121 -1.675"}}, {"species": "TaF5⁻", "spin": "doublet", "⟨S²⟩_in_ωB97M-V": 0.75, "starts_relaxed": {"by the learned potential": 18, "by DFT": 8}, "in_ωB97X-D3(BJ)": {"parts": [{"part": "Ta", "count": 1, "Hirshfeld_charge_e": 0.6, "Hirshfeld_spin": 0.84}, {"part": "F", "count": 5, "distances_Å": {"Ta–F": 1.944}, "Hirshfeld_charge_e": -0.33, "Hirshfeld_spin": 0.04}], "angles_degrees": {"F–Ta–F": [83, 84, 86, 100, 117, 121, 153, 157]}, "zero_point_energy_eV": 0.253, "harmonic_wavenumbers_cm⁻¹": "12 147 159 168 237 245 296 512 526 569 577 625", "atoms_Å": "Ta 0.000 0.000 0.000; F 1.312 0.043 1.433; F -0.936 -0.714 -1.536; F -0.536 1.750 0.639; F -1.535 -0.667 0.990; F 1.555 -0.218 -1.130"}}], "run_times": ["ωB97X-D3(BJ) relaxations of a neutral species, with its vibrations, and its single points in four functionals and with spin–orbit coupling, and its ions at that structure, its Hartree–Fock orbitals and its dipole in small fields, in PySCF (6 atoms): 746 s on 8 vCPUs (AMD EPYC).", "CCSD(T) in a quadruple-zeta basis, in PySCF, 6 runs (6 atoms): 208 to 2,031 s each on 32 vCPUs (AMD EPYC, Intel Xeon).", "search over the ions' shapes, conformers and spins, with the learned potential OrbMol-v2 (6 atoms): 24 s on 4 vCPUs (AMD EPYC).", "ωB97X-D3(BJ) relaxations of a cation, with its vibrations, and its single points in four functionals and with spin–orbit coupling, in PySCF (6 atoms): 692 s on 8 vCPUs (AMD EPYC).", "ωB97X-D3(BJ) relaxations of an anion, with its vibrations, and its single points in four functionals and with spin–orbit coupling, in PySCF (6 atoms): 844 s on 8 vCPUs (AMD EPYC).", "ωB97X-D3(BJ) relaxations of a neutral species, with its vibrations, and its single points in four functionals and with spin–orbit coupling, in PySCF (5 atoms): 269 s on 4 vCPUs (AMD EPYC).", "CCSD(T) in a quadruple-zeta basis, in PySCF (5 atoms): 430 s on 16 vCPUs (AMD EPYC).", "ωB97X-D3(BJ) relaxations of a neutral species, with its vibrations, and its single points in four functionals and with spin–orbit coupling, and its ions at that structure, its Hartree–Fock orbitals and its dipole in small fields, in PySCF (1 atoms): 14 s on 4 vCPUs (AMD EPYC).", "CCSD(T) in a quadruple-zeta basis, in PySCF, 3 runs (1 atoms): 7 to 8 s each on 4 vCPUs (AMD EPYC).", "ωB97X-D3(BJ) relaxations of a cation, with its vibrations, and its single points in four functionals and with spin–orbit coupling, in PySCF (1 atoms): 10 s on 4 vCPUs (AMD EPYC).", "ωB97X-D3(BJ) relaxations of an anion, with its vibrations, and its single points in four functionals and with spin–orbit coupling, in PySCF (1 atoms): 13 s on 4 vCPUs (AMD EPYC)."]}